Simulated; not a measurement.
{"formula": "Au2PdGa", "space_group": "Fmmm", "property": "electric field gradients and quadrupole couplings", "method": {"name": "r²SCAN", "program": "our DFT code", "known_error": "These runs use's own PAW data, which differ from the ground state's."}, "notes": ["The gradients are for atoms at rest. Vzz is the tensor's principal value of largest size. A coupling is the size of eQVzz/h, for the isotope's tabulated quadrupole moment Q (Stone, IAEA, INDC(NDS)-0833, 2021). A site's number counts its element's sites in the structure's order.", "Spin–orbit coupling is left out, which can move the gradients at and beside Au. In our tests it moved some heavy elements' by next to nothing, and Bi's in Bi₂Se₃ by over half."], "caution": "Some of these results are doubtful; see the notes after them.", "values": {"sites": {"Au1": {"Vzz_1e21_V_per_m2": -11.1, "asymmetry": 0.19, "Vzz_axis": "along c", "isotope": "197Au", "quadrupole_coupling_size_MHz": 146, "highest_NQR_line_MHz": 73.6}, "Au2": {"Vzz_1e21_V_per_m2": 11.0, "asymmetry": 0.55, "Vzz_axis": "along c", "isotope": "197Au", "quadrupole_coupling_size_MHz": 146, "highest_NQR_line_MHz": 76.3}, "Pd": {"Vzz_1e21_V_per_m2": 5.86, "asymmetry": 0.65, "isotope": "105Pd", "quadrupole_coupling_size_MHz": 93.6, "highest_NQR_line_MHz": 26.2}, "Ga": {"Vzz_1e21_V_per_m2": -4.98, "asymmetry": 0.64, "isotope": "69Ga", "quadrupole_coupling_size_MHz": 20.6, "highest_NQR_line_MHz": 11.0}}}, "structure": {"cell": {"a": 7.817, "b": 7.928, "c": 8.414}, "sites": [["Au", "8f", 0.25, 0.25, 0.25], ["Au", "8g", 0.1874, 0, 0], ["Pd", "8h", 0, 0.3131, 0], ["Ga", "8i", 0, 0, 0.2592]], "relaxed_in": "r²SCAN", "starting_structure": "a calculated one from the Alexandria database"}, "ground_state": {"method": "r²SCAN", "program": "our DFT code", "energy_above_hull_meV_per_atom": 48, "magnetic_order": "none"}, "notes_on_the_results": {"notes": ["By Löwdin's projections in our DFT code, Au1's d orbitals hold 9.67 electrons, and dxy + dx²−y² − (dxz + dyz)/2 − dz² is −0.06, with z along the axis of Vzz; Au2's d orbitals hold 9.67 electrons, and dxy + dx²−y² − (dxz + dyz)/2 − dz² is +0.06, with z along the axis of Vzz. These counts move charge from anions to cations, so they compare only between sites with like neighbours, and to about 0.03 electron. A positive imbalance makes Vzz more positive, but uneven p orbitals, which aren't counted, often outweigh it.", "The gradient at Pd is what is left of large parts that cancel. In our repeats of gradients over 0.3 × 10²¹ V/m² that passed our other checks, our DFT code's and VASP's sizes differed by over a quarter at 3 of 36 sites of Pd.", "The gradient at Au1 and Au2 is less sure than the known error says. Those of linear gold(I) were 11 to 38% too small, and those of square-planar gold(III) up to 1.9 mm/s off, most of all where the measured one is near zero.", "At Pd and Ga, a coarser mesh of k-points may change the gradient by up to a quarter, or by 0.04 × 10²¹ V/m² where it is small."]}, "run_times": {"this_property": ["Our DFT code, r²SCAN single point with electric field gradients (8 atoms, 15×15×15 k-mesh): 3.9 min on 4 vCPUs (Intel Xeon).", "Our DFT code, r²SCAN single point with electric field gradients on a coarser k-mesh as a check (8 atoms, 12×12×12 k-mesh): 1.9 min on 4 vCPUs (Intel Xeon).", "Our DFT code, r²SCAN single point (8 atoms, 9×9×9 k-mesh): 32 s on 4 vCPUs (AMD EPYC).", "Together these used 25 vCPU-minutes."]}}